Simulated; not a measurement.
{"step": "SiF3N(CH3)2* → N(CH3)2* + SiF3*", "face": "IrSi(011)", "about": "Part of a network of reactions for the thermal atomic layer deposition of IrSi on itself. The slab was cut from the crystal at rev-vdW-DF2's lattice (a = 5.556, b = 3.295, c = 6.265 Å), and is 7.4 Å thick, with its lowest 50% of atoms held and Si outermost. In rev-vdW-DF2 it had the lowest surface energy, by only 1 to 3%, of 38 endings of 9 low-index faces that aren't polar, each in its smallest cell, at chemical potentials midway between those of the film's equilibria with its two neighbouring solids. In rev-vdW-DF2's tests of this slab with Cl, CO and an adatom, a finer k-mesh than the energies' moved an energy of adsorption by up to 0.03 eV (1.6%), and more held layers by 0.07 eV (4.1%), where the percentages are of those energies' mean size.", "method": "Plane-wave PAW DFT in our DFT code. rev-vdW-DF2 made the structures and vibrations, from starts that learned potentials proposed, and r²SCAN+rVV10, optB88-vdW and RPBE are single points on those structures. optB88-vdW is close kin to rev-vdW-DF2, so their agreement shows little, and RPBE has no dispersion, so it binds large fragments too weakly. A star marks what is adsorbed. Each fragment is alone in its cell on a clean face, where a film that grows is crowded and rough. Energies are electronic, with no zero-point energy unless they say so. The slab is Ir48Si48, with its lowest 48 atoms held, in a cell of 1.57 nm² by 25 Å, with a dipole correction. Its k-mesh is 2×2 shifted for structures and 2×2 shifted for energies, which are extrapolated from a Gaussian smearing of 0.2 eV. Each energy had a search for lower electronic states. rev-vdW-DF2's also tested for a magnet, and the other methods have spin only where it found one. Wavenumbers are with the slab held still, so by the reduced mass the stretch of a bond to one of its atoms is too low, by up to about half where that atom is much the lighter. Reactants and products are each at their lowest found, and apart, from runs that aren't among those timed here. For a metal complex that any cycle doses, a whole silane, H2, O2, O3 and N2O, that is only among the forms in which it lands from the gas. Free molecules and solids were relaxed in rev-vdW-DF2 too, in cells and meshes of their own, and each method has one cutoff for them and the slab. Atoms count as bonded within 1.22 times the sum of their covalent radii plus 0.1 Å, and hollows of different stacking aren't told apart.", "search": "The learned potential PET-MAD began 18 scans and 40 guesses with the bonds half made, and refined the lowest, which it also tried at 24 other places. Another learned potential climbed from 32 copies of the lowest tops. DFT tried 1 of the lowest paths, and a lower one may exist. Moves between sites and conformers are taken to be faster than the step. One calculator jumped between all these structures, which is the likely cause of any warning on its trajectory's energy.", "known_errors": ["Against 15 barriers of small molecules on Ru, Rh, Ir and NiAl, derived from measurements (three are those of functionals that match molecular beams, one of them RPBE), the mean absolute error was 0.41 eV (46% of the mean size) in rev-vdW-DF2, 0.50 (55%) in r²SCAN+rVV10, 0.35 (39%) in optB88-vdW and 0.16 (18%) in RPBE. On average rev-vdW-DF2 put the 7 from the gas 0.56 eV (77%) too low, the 5 splittings on the surface 0.29 eV (31%) too low and the 3 recombinations 0.28 eV (22%) too high. In rev-vdW-DF2, 29 differences between them of over 0.2 eV (0.87 on average) were 58% off, and 86% had the right sign. So rev-vdW-DF2 missed our pass mark (0.2 eV and 25%, with differences under 50% off and 85% right in sign). RPBE met it. Trends between faces are barely tested. No measured case had a halogen, a precursor or a large ligand, or was on Mo or a silicide.", "A random 162 steps were searched again on PET-MAD alone, about three times as hard and from another seed. In rev-vdW-DF2 its top was over 0.1 eV lower (about 14% of a typical barrier) in 24, and that much higher in 11. Only 10 of the lower ones were converged saddles that lead to the products, and those were at most 0.5 eV lower.", "As a test of the program alone, VASP made r²SCAN+rVV10 single points on the same structures for 1099 steps of smaller fragments without spin. Its barriers differed from our DFT code's by a mean 0.004 eV (0.6% of their mean size), and by at most 0.03."], "outcome": "The top is a saddle that was converged on DFT's forces, with a negative curvature along its mode. DFT relaxations from its two sides gave the structures before and after it. Those could stop at 0.05 eV/Å, so either may be a shelf and no true minimum.", "top_above_the_reactants_eV": {"rev-vdW-DF2": 0.21, "r²SCAN+rVV10": 0.18, "optB88-vdW": 0.26, "RPBE": 0.4, "range": "0.22 eV, 84% of their mean size (0.08 eV without RPBE)"}, "top_above_the_free_molecule_eV": {"rev-vdW-DF2": -0.77, "r²SCAN+rVV10": -1.09, "optB88-vdW": -0.75, "RPBE": 0.53, "range": "1.62 eV, 206% of their mean size (0.34 eV without RPBE)", "signs": "differ, but only by RPBE's"}, "reaction_energy_eV": {"rev-vdW-DF2": -0.77, "r²SCAN+rVV10": -0.81, "optB88-vdW": -0.76, "RPBE": -0.88, "range": "0.12 eV, 15% of their mean size (0.05 eV without RPBE)", "signs": "agree"}, "rates": {"about": "By transition-state theory, at kT/h over the highest in free energy of the top and the two sides, with no tunnelling, diffusion or count of equivalent paths. Where two fragments meet, a constant is per site, and is to be multiplied by both coverages. The adsorbate's atoms vibrate harmonically on a rigid slab, with imaginary modes and those under 50 cm⁻¹ raised to that, which understates the entropy of what is loosely bound.", "°C": [200, 300, 400], "forward": {"rev-vdW-DF2_zero_point_change_to_the_top_eV": -0.01, "rev-vdW-DF2_prefactor_over_the_top_at_300_°C_per_s": "9.4e+11", "log10_rate_constant_per_s": {"rev-vdW-DF2": [9.8, 10.2, 10.5], "r²SCAN+rVV10": [10.2, 10.5, 10.7], "optB88-vdW": [9.3, 9.8, 10.1], "RPBE": [7.8, 8.5, 9.0], "range": [2.4, 2.0, 1.7], "range_without_RPBE": [0.9, 0.7, 0.6]}}, "backward": {"rev-vdW-DF2_zero_point_change_to_the_top_eV": 0.06, "rev-vdW-DF2_prefactor_over_the_top_at_300_°C_per_s": "5.5e+10", "log10_rate_constant_per_s": {"rev-vdW-DF2": [-0.4, 1.5, 2.8], "r²SCAN+rVV10": [-0.4, 1.5, 2.9], "optB88-vdW": [-0.8, 1.2, 2.6], "RPBE": [-3.6, -1.1, 0.6], "range": [3.2, 2.6, 2.3], "range_without_RPBE": [0.4, 0.3, 0.3]}}, "from_the_gas": {"about": "Of an ideal gas that is trapped at every collision, and then either leaves or takes this step, on 15 sites a nm².", "collisions_per_site_and_s_at_10_Pa": [7100.0, 6500.0, 6000.0], "log10_chance_per_collision": {"rev-vdW-DF2": [0.0, -0.2, -0.7], "r²SCAN+rVV10": [0.0, 0.0, 0.0], "optB88-vdW": [0.0, -0.3, -0.8], "RPBE": [-12.4, -11.2, -10.4], "range": [12.4, 11.2, 10.4], "range_without_RPBE": [0.0, 0.3, 0.8]}}}, "in_rev-vdW-DF2": {"apart": {"SiF3N(CH3)2*": "N to 1 Si", "N(CH3)2*": "N to 1 Si", "SiF3*": "Si to 1 Ir"}, "along_the_path": {"before": {"eV_against_the_top_on_the_structures_mesh": -0.19, "parting_N5–Si10_Å": 1.78, "bonded": "N to 1 Si"}, "top": {"eV_against_the_top_on_the_structures_mesh": 0.0, "parting_N5–Si10_Å": 1.88, "bonded": "N to 1 Si; Si to 1 Ir"}, "after": {"eV_against_the_top_on_the_structures_mesh": -0.74, "parting_N5–Si10_Å": 3.38, "bonded": "N to 1 Si; Si to 1 Ir"}}, "at_the_top": {"bonds_to_the_slab_Å": {"N5–Si(s)": [1.92], "Si10–Ir(s)": [2.9]}, "own_bonds_Å": {"C1–N5": 1.5, "N5–C6": 1.5, "N5–Si10": 1.88, "Si10–F11": 1.61, "Si10–F12": 1.59, "Si10–F13": 1.62}, "bader_charge_e": -0.29, "bader_charges_e": {"C1": 0.26, "N5": -1.52, "C6": 0.26, "Si10": 3.03, "F11": -0.86, "F12": -0.87, "F13": -0.84}, "work_function_eV": {"clean": 4.95, "with_it": 4.69}, "d_band_centre_of_the_bonded_atoms_when_clean_eV": -2.14, "largest_move_of_a_slab_atom_Å": 0.11, "wavenumbers_cm-1": "66i 42 64 83 101 151 179 211 249 255 262 286 289 301 369 415 498 601 759 810 849 907 976 1076 1087 1158 1201 1380 1408 1420 1427 1443 1446 2944 2950 3022 3029 3049 3053", "structure_Å": "C1 0.00 0.00 2.62; H2 0.07 -0.13 3.71; H3 -0.77 -0.66 2.21; H4 -0.26 1.04 2.36; N5 1.33 -0.32 2.00; C6 2.37 0.54 2.65; H7 2.06 1.59 2.54; H8 2.44 0.29 3.72; H9 3.33 0.40 2.15; Si10 1.79 -2.13 2.21; F11 1.14 -3.59 2.05; F12 3.38 -2.15 2.10; F13 1.57 -2.06 3.82; Si(s) 1.24 -0.11 0.09; Ir(s) 1.06 -2.44 -0.57"}}, "notes": ["SiF3N(CH3)2* is taken as it lands from the gas, with no full bond from its Si to the slab. A form with one may be much lower, and may be the one in which it lands on another face.", "In RPBE the reactant lies above the free molecule at this structure, so that method's rates here mean little."], "run_times": ["a search for a fragment's poses with the learned potential PET-MAD (109 atoms): 787 s on 16 vCPUs (AMD EPYC).", "a search for a step's saddles with the learned potential PET-MAD (109 atoms): 1,906 s on 16 vCPUs (AMD EPYC).", "rev-vdW-DF2 search for a saddle and its ends in our DFT code, with the learned potential PET-MAD choosing the steps (109 atoms): 673 s on 16 vCPUs (AMD EPYC).", "rev-vdW-DF2 relaxation of a slab in our DFT code (96 atoms): 55 s on 16 vCPUs (AMD EPYC).", "rev-vdW-DF2 single point on a slab in our DFT code, with a search for lower electronic states, 3 runs (96 to 109 atoms): 29 to 323 s each on 16 vCPUs (AMD EPYC).", "r²SCAN+rVV10 single point on a slab in our DFT code, with a search for lower electronic states, 2 runs (96 to 109 atoms): 116 to 214 s each on 16 vCPUs (AMD EPYC).", "optB88-vdW single point on a slab in our DFT code, with a search for lower electronic states, 2 runs (96 to 109 atoms): 31 to 56 s each on 16 vCPUs (AMD EPYC).", "RPBE single point on a slab in our DFT code, with a search for lower electronic states, 2 runs (96 to 109 atoms): 21 to 30 s each on 16 vCPUs (AMD EPYC).", "searches for saddles and their ends with a learned potential, and not DFT (109 atoms): 33 s on one shared H100.", "rev-vdW-DF2 force constants of an adsorbate by finite differences in our DFT code, 3 runs (109 atoms): 562 to 2,180 s each on 16 vCPUs (AMD EPYC, Intel Xeon)."]}